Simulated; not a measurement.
{"formula": "Hg2(H4TeO6)(H6TeO6)·2H2O", "space_group": "P-1", "property": "Seebeck coefficient against doping and temperature", "of": {"carriers": "holes"}, "method": {"name": "Boltzmann equation at a constant relaxation time, on HSE06's bands with spin–orbit coupling, as our own script fitted them to its levels and r²SCAN's", "program": "The DFT code and BoltzTraP2 26.3.1", "known_error": "In our only tests with gaps over 1 eV in r²SCAN, on three oxides and TiCoSb, whose gaps reach 2.2 eV, it fell short of all 14 measured coefficients, typically by a third. Our checks add no k-points between the lines that a note describes, so a value can occasionally be off by several times what they show, above all where many bands cross near an edge, as in a supercell."}, "notes": ["Each mass is that of one parabolic band with as many holes and the same conductivity or Seebeck coefficient.", "The values without an axis are for grains of all orientations side by side. In so low a symmetry the axes are the conductivity's principal ones, which are found anew at each doping and temperature.", "While one sign of carrier conducts, the coefficient depends on how the relaxation time changes with energy, and not on its length. The second set of values has scattering in proportion to the density of states, which in doped crystals missed measurements by more, nearly always falling short, and sometimes had the wrong sign.", "The highest power factor is sought among the dopings of 10¹⁷ to 10²¹ per cm³ that give the coefficient the carriers' own sign, and leave the Fermi level within 0.5 eV of the gap.", "Doping only moves the Fermi level in the static crystal's bands, which is crude at 10²¹ per cm³. Phonon drag and polarons are left out, and whether the crystal can be so doped or so heated isn't calculated.", "The remaining notes are on the crystal's structure and ground state.", "The gap in r²SCAN+rVV10 is typically 20 to 30% too narrow, by our tests."], "structure": {"cell": {"a": 6.001, "b": 6.562, "c": 8.736, "alpha": 91.34, "beta": 106.55, "gamma": 95.31}, "sites": [["Hg", "2i", 0.321, 0.0544, 0.4014], ["H", "2i", 0.0783, 0.2606, 0.718], ["H", "2i", 0.1271, 0.7266, 0.7438], ["H", "2i", 0.1916, 0.3565, 1.014], ["H", "2i", 0.283, 0.4984, 0.3356], ["H", "2i", 0.3809, 0.6656, 0.1348], ["H", "2i", 0.4356, 1.0357, 0.0885], ["H", "2i", 0.4683, 0.5151, 0.7938], ["Te", "1a", 0, 0, 0], ["Te", "1g", 0, 0.5, 0.5], ["O", "2i", 0.026, 0.24, 0.6004], ["O", "2i", 0.038, 0.1241, 0.2017], ["O", "2i", 0.1103, 0.2556, 0.9248], ["O", "2i", 0.2133, 0.6352, 0.6926], ["O", "2i", 0.2672, 0.442, 0.4368], ["O", "2i", 0.3217, 0.9162, 0.0695], ["O", "2i", 0.3721, 0.5237, 0.1662]], "relaxed_in": "r²SCAN+rVV10", "starting_structure": "a calculated one from the Materials Project"}, "values": {"net_doping_per_cm3": [1e+18, 1e+19, 1e+20, 1e+21], "seebeck_coefficient_microvolt_per_K": {"300 K": [661, 463, 271, 98], "600 K": [728, 530, 332, 133], "900 K": [750, 552, 353, 150]}, "seebeck_coefficient_with_scattering_by_density_of_states_microvolt_per_K": {"300 K": [584, 387, 199, 75], "600 K": [704, 506, 312, 146], "900 K": [771, 573, 376, 196]}, "seebeck_coefficient_by_axis_microvolt_per_K": {"best conducting": {"300 K": [654, 456, 263, 90], "600 K": [720, 521, 323, 125], "900 K": [742, 544, 345, 142]}, "second": {"300 K": [662, 464, 270, 91], "600 K": [719, 521, 322, 120], "900 K": [740, 542, 343, 159]}, "third": {"300 K": [714, 517, 328, 154], "600 K": [785, 586, 388, 180], "900 K": [792, 594, 394, 164]}}, "conductivity_over_relaxation_time_1e18_per_ohm_m_s": {"300 K": [0.01, 0.1, 1.0, 8.2], "600 K": [0.0077, 0.076, 0.75, 6.5], "900 K": [0.0062, 0.062, 0.61, 5.4]}, "conductivity_over_relaxation_time_by_axis_1e18_per_ohm_m_s": {"best conducting": {"300 K": [0.021, 0.21, 2.0, 16], "600 K": [0.015, 0.15, 1.4, 12], "900 K": [0.011, 0.11, 1.1, 9.6]}, "second": {"300 K": [0.0074, 0.074, 0.72, 5.8], "600 K": [0.0053, 0.053, 0.52, 4.3], "900 K": [0.0041, 0.04, 0.4, 3.5]}, "third": {"300 K": [0.0026, 0.026, 0.26, 3.1], "600 K": [0.0031, 0.031, 0.31, 3.2], "900 K": [0.0031, 0.031, 0.31, 3.1]}}, "fermi_level_below_the_valence_band_top_eV": {"300 K": [-0.13, -0.07, -0.01, 0.08], "600 K": [-0.33, -0.21, -0.09, 0.05], "900 K": [-0.54, -0.36, -0.18, 0.02]}, "conductivity_mass_in_electron_masses": {"300 K": [2.7, 2.7, 2.8, 3.5], "600 K": [3.7, 3.7, 3.7, 4.4], "900 K": [4.6, 4.6, 4.6, 5.2]}, "seebeck_mass_in_electron_masses": {"300 K": [3.7, 3.7, 3.7, 3.5], "600 K": [3.1, 3.1, 3.0, 2.6], "900 K": [2.4, 2.4, 2.4, 2.0]}, "highest_power_factor_over_relaxation_time_1e10_W_per_m_K2_s": {"300 K": 10, "600 K": 13, "900 K": 13}, "doping_at_that_power_factor_per_cm3": {"300 K": 4e+20, "600 K": 5e+20, "900 K": 6e+20}, "seebeck_coefficient_at_that_power_factor_microvolt_per_K": {"300 K": 160, "600 K": 190, "900 K": 195}, "gap_of_these_bands_eV": 4.28}, "ground_state": {"method": "r²SCAN+rVV10", "program": "dft", "energy_above_hull_meV_per_atom": 19, "magnetic_order": "none"}, "notes_on_the_results": {"notes": ["The bands are r²SCAN's, corrected by a fit to HSE06's own levels at 37 k-points. Near the edges the fit misses a point that is left out of it by about 5 meV, on average.", "The bands have a gap of 4.28 eV, against a gap of 3.50 eV in r²SCAN with spin–orbit coupling.", "Within 0.3 eV of their top, the valence bands have maxima at the zone-boundary point k = (0.5, 0, 0) (one valley). Here k is in the reciprocal axes of the conventional cell. Valleys with a barrier of under 15 meV between them count as one. Where two bands cross, the interpolation can make the crossing look like a valley.", "The sums count the calculated bands' states within 1.2 eV of the band edges, with BoltzTraP2's limit on the Fermi function's argument (fd._FD_XMAX) set to 60. For the second set, our script finds the mean squared velocity at each energy in bins of 0.005 meV, on up to eight randomly shifted k-meshes.", "BoltzTraP2 interpolated the bands from 2,324 k-points that symmetry leaves distinct, and misses further points near the edges by about 1 meV. The crystal's lattice planes lie up to 8.4 Å apart, so each k-point near a band edge was put on a line of 16 across the zone, at right angles to those planes. As a check, the sums were repeated with lines of half as many, and with a Fourier series that is smoother from one line to the next, each time with other random shifts. That changes the given tables of Seebeck coefficients and conductivities by 1% or less, with a coefficient's size taken as at least 86 μV/K and at most 500."]}, "run_times": {"this_property": ["r²SCAN single point, 2 runs (32 atoms): 8 s (32 k-points) and 13 s (120 k-points) on 16 vCPUs (AMD EPYC).", "r²SCAN single point with band energies, 2 runs (32 atoms, 32 k-points): 8 s (bands at 30 k-points) and 18 s (bands at 144 k-points) on 16 vCPUs (AMD EPYC).", "r²SCAN+SOC single point with band energies, 7 runs (32 atoms, 32 k-points): from 29 s (bands at 7 k-points) to 78 s (bands at 79 k-points) on 16 vCPUs (Intel Xeon), summing to 5.8 min.", "Gaussian-process model of a hybrid's correction to the bands, 3 runs: 2 to 3 s each on 4 vCPUs (Intel Xeon), summing to 8 s.", "HSE06+SOC single point with band energies, 3 runs (32 atoms, 12 k-points, light settings): from 58 s to 2.0 min (both of those: bands at 9 k-points) on 32 vCPUs (Intel Xeon), summing to 4.8 min.", "r²SCAN+SOC single point with band energies, 22 runs (32 atoms, 32 k-points): from 55 s (bands at 91 k-points) to 3.7 min (bands at 90 k-points) on 16 vCPUs (Intel Xeon), summing to 47 min.", "BoltzTraP2, band interpolation and Boltzmann transport, 3 runs (32 atoms, 6 bands): from 24 s (1,164 irreducible k-points) to 49 s (2,324 irreducible k-points) on 4 vCPUs (AMD EPYC), summing to 1.9 min.", "BoltzTraP2, band interpolation and search for valleys (32 atoms, 6 bands, 338 irreducible k-points): 7 s on 4 vCPUs (AMD EPYC).", "Together these used 17 vCPU-hours."]}}